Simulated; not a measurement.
{"formula": "BaZnOSe", "space_group": "Cmcm", "property": "orbital make-up of the electronic states", "method": {"name": "r²SCAN, with Löwdin's projections of the states", "program": "our DFT code", "known_error": "In our tests on 61 crystals, our DFT code and VASP agreed within 0.05 eV on a centre and 1 point on a share nine times in ten, but another choice of orbitals often changes a share by 10 to 60% of itself, and typically moves a centre by 0.1 eV, or by 0.3 for an early metal's d and 0.7 for a metal's p."}, "notes": ["Our DFT code projects the states on free atoms' orbitals, made orthogonal by Löwdin's method, and our own script averages over energy, so counts and shares are approximate.", "A shell's centre is the mean energy of the middle 80% of its filled states, over all its element's atoms, and its marks are the means around their 10% and 90% points. Its count includes its share of the bonds, so a formally empty shell has one too.", "What a shell has below the lowest energy that is counted, as in the 2s bands of N, O and F, is left out, so its count can be short.", "In our tests against measurement (in arXiv:1505.05245 and arXiv:2007.11150), r²SCAN put the d states of Zn and Cd 1.6 to 3.2 eV too high.", "Energies are from the valence-band top, and states are counted down to −12 eV, or −17 for Ba 5p and Zn 3d. A shell may have gaps between its marks, so its centre is a mean and needn't be a level. Weight in a distant band can pull a mark far out, and the centre too.", "The shares of the highest filled and the lowest empty state are means over any states that are degenerate with them. Those within 0.3 eV can differ, since a flatter band nearby can outweigh that state.", "The empty d shell of Ba is projected on for the shares, and not for the counts.", "The d shell of Ba is wide enough to take in part of the neighbours' states, so its weight in the filled states can be too high.", "These states are calculated without spin–orbit coupling, which would split Ba 5p and Se 4p.", "The remaining notes are on the crystal's structure and ground state.", "The gap of an oxide of Zn, Cd, In or tetravalent Sn in r²SCAN is often half the real one."], "caution": "Some of these results are doubtful; see the notes after them.", "structure": {"cell": {"a": 4.082, "b": 13.255, "c": 6.187}, "sites": [["Ba", "4c", 0, 0.3977, 0.25], ["Zn", "4c", 0, 0.0932, 0.25], ["O", "4a", 0, 0, 0], ["Se", "4c", 0, 0.6934, 0.25]], "relaxed_in": "r²SCAN", "starting_structure": "a calculated one from the Open Quantum Materials Database"}, "values": {"filled_shells": {"Ba 5p": {"electrons_per_atom": 5.9, "centre_eV": -12.26, "lower_mark_eV": -12.9, "upper_mark_eV": -11.6}, "Zn 3d": {"electrons_per_atom": 9.9, "centre_eV": -6.12, "lower_mark_eV": -6.6, "upper_mark_eV": -4.8}, "O 2p": {"electrons_per_atom": 5.4, "centre_eV": -2.51, "lower_mark_eV": -5.7, "upper_mark_eV": -1.2}, "Se 4p": {"electrons_per_atom": 5.2, "centre_eV": -1.91, "lower_mark_eV": -4.3, "upper_mark_eV": -0.8}}, "shares_within_0.3_eV_of_the_valence_band_top_percent": {"Se 4p": 74, "O 2p": 16, "Zn 3d": 4, "Ba 5d": 3, "the rest": 3}, "shares_within_0.3_eV_of_the_conduction_band_bottom_percent": {"Ba 5d": 50, "Se 4p": 5, "O 2p": 1, "Zn 3d": 1, "the rest": 44}, "shares_of_the_highest_filled_state_percent": {"Se 4p": 73, "O 2p": 18, "Zn 3d": 5, "Ba 5d": 3, "the rest": 2}, "shares_of_the_lowest_empty_state_percent": {"Ba 5d": 10, "Se 4p": 4, "the rest": 86}}, "ground_state": {"method": "r²SCAN", "program": "our DFT code", "energy_above_hull_meV_per_atom": 25, "magnetic_order": "none"}, "notes_on_the_results": {"notes": ["The highest energy at which Ba 5p holds most of the states is −11.42 eV, and the next band begins 4.65 eV above that.", "The rest of the states lies in shells that aren't named, such as most elements' outer s, or in no orbital, as between the atoms. At the conduction-band bottom it is so large that the named shells are a poor description. Most metals' empty p shells aren't projected on, so their neighbours' counts and shares take in part of that weight."]}, "run_times": {"this_property": ["Our DFT code, r²SCAN single point with density of states, 2 runs (8 atoms, 196 k-points, 1,764-point k-mesh for the density of states): 17 to 23 s each on 16 vCPUs (AMD EPYC).", "Of these, the runs added for the analysis of the shells (methods run: r²SCAN) used 4.5 vCPU-minutes.", "Of these, the runs added for the analysis of the band edges (methods run: r²SCAN) used 6.1 vCPU-minutes.", "A calculation may also rest on runs that weren't added for it."]}}